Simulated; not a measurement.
{"material": "amorphous As₃₀Se₄₅Te₂₅", "nominal_atomic_percent": {"As": 30.0, "Se": 45.0, "Te": 25.0}, "how_its_cells_were_made": "A learned potential (a NEP) cooled 6 melts of about 100 atoms (starting temperature 1200 K) at 0.7 K/ps, under 0.3 GPa, and another, PET-MAD, annealed them. VASP, in r²SCAN+rVV10 without spin, then relaxed each glass's atoms and volume at 0 K. The melts were cooled under a load, which was chosen to bring six trial glasses near their measured densities. So fast a quench leaves more disorder than a real glass has, and the composition may really crystallise or unmix.", "cell": "Number 5 of 6. One cell's values scatter about the glass's.", "atoms_in_the_cell": {"As": 30, "Se": 45, "Te": 25}, "structure": {"method": "A learned potential's quench, last relaxed in r²SCAN+rVV10 by our DFT code.", "cubic_cell_side_angstrom": 14.545, "positions_angstrom": {"As": [[1.49, 11.88, 9.12], [8.78, 7.18, 8.26], [13.68, 10.11, 7.4], [10.75, 8.76, 3.66], [10.43, 9.51, 13.62], [2.48, 3.66, 8.93], [7.12, 2.1, 10.01], [5.22, 13.16, 13.96], [13.41, 4.7, 2.62], [1.61, 12.49, 2.35], [8.86, 8.45, 12.07], [12.13, 3.73, 14.16], [4.8, 4.94, 12.84], [1.67, 6.95, 7.13], [5.79, 3.9, 7.23], [3.52, 9.35, 4.19], [12.74, 10.15, 10.8], [5.26, 14.36, 5.58], [5.5, 11.27, 7.24], [5.52, 5.2, 10.48], [1.1, 4.32, 13.43], [4.85, 8.18, 8.6], [7.77, 0.66, 0.9], [10.8, 1.87, 9.77], [8.78, 10.12, 6.34], [0.04, 1.24, 2.64], [14.19, 2.11, 11.41], [5.25, 2.88, 0.99], [13.13, 4.18, 10.51], [0.38, 8.33, 2.34]], "Se": [[11.53, 0.45, 7.95], [11.32, 4.55, 12.07], [9.82, 3.61, 0.34], [14.22, 13.77, 5.92], [3.87, 7.95, 2.3], [13.6, 12.13, 8.7], [12.39, 8.54, 12.63], [10.32, 5.29, 8.18], [10.43, 8.92, 7.6], [5.97, 1.1, 2.45], [13.04, 5.81, 0.46], [7.47, 12.91, 0.3], [7.59, 6.92, 6.26], [2.12, 6.02, 0.22], [13.42, 8.47, 9.22], [3.08, 3.24, 12.54], [1.82, 0.23, 1.43], [12.28, 0.65, 11.23], [1.1, 9.67, 4.2], [4.42, 10.9, 14.38], [4.36, 10.49, 9.23], [7.17, 10.07, 12.77], [2.79, 7.12, 9.28], [6.49, 1.85, 13.73], [3.46, 12.96, 4.91], [7.66, 2.41, 7.66], [3.65, 7.41, 5.87], [5.81, 7.57, 10.79], [10.41, 11.97, 6.0], [0.84, 11.15, 0.52], [1.56, 10.2, 7.42], [8.12, 6.87, 13.72], [14.44, 6.5, 3.87], [5.23, 13.56, 7.87], [8.91, 0.66, 10.64], [4.18, 2.2, 8.06], [5.84, 13.14, 11.64], [10.44, 10.71, 10.06], [9.22, 10.37, 2.56], [5.94, 3.34, 4.93], [0.93, 3.44, 2.18], [7.59, 10.74, 8.32], [7.13, 13.02, 4.72], [10.28, 6.72, 2.5], [2.04, 4.56, 6.71]], "Te": [[7.98, 4.42, 10.96], [0.44, 5.81, 11.35], [4.91, 5.58, 3.71], [1.88, 13.21, 12.56], [10.97, 13.44, 2.79], [7.01, 9.23, 2.82], [6.75, 5.04, 1.71], [1.46, 10.64, 11.46], [12.1, 14.48, 0.49], [9.0, 5.22, 4.26], [3.66, 14.37, 10.9], [0.95, 1.32, 5.21], [11.21, 1.6, 5.68], [0.89, 1.53, 9.14], [11.35, 5.76, 5.94], [13.34, 12.48, 3.86], [12.98, 12.17, 13.83], [13.41, 3.33, 5.8], [10.01, 2.82, 2.75], [4.21, 11.92, 2.48], [12.63, 9.63, 1.99], [8.85, 13.91, 6.48], [6.23, 8.58, 0.11], [3.43, 7.16, 12.87], [10.3, 11.88, 12.39]]}}, "density": {"method": "The volume that VASP's r²SCAN+rVV10 gave after the learned potential's quench.", "known_error": "It was about 4% under the measured density in 32 chalcogenide glasses and films.", "g_per_cm3": 4.85}, "thermal_conductivity": {"method": "Calculated by the harmonic theory of Allen and Feldman, in r²SCAN+rVV10 without spin, by our plane-wave PAW DFT code. That relaxed the cell's atoms again at its volume, to 0.003 eV/Å, and found its force constants by perturbation theory, at 300 eV and Γ. They were interpolated to 4×4×4 wavevectors, with the long-ranged forces of the Born charges. A mode's diffusivity sums its couplings to the others by the heat flux, and we gave that sum's delta function a Gaussian's standard deviation of 0.34 meV, which is four spacings of the lower half of the modes. The modes have Bose–Einstein statistics, and the structure is frozen at every temperature. Anharmonicity, the long free paths of sound waves, any electrons' heat and a film's interfaces are left out.", "known_error": "It usually reads low, and it failed its check on changes. For about 35 chalcogenide glasses and films at room temperature, it gave a median of about 0.75 of the measured value, and 0.6 to 1.15 for eight in ten. Most bulk selenides read about 0.7, as did Ge₂Sb₂Te₅, the best-measured film, while one laboratory's films and two Te-rich glasses mostly read high. It followed the changes among bulk Ge–Ga–Se glasses, but among like tellurides it did worse than assuming none. Other temperatures are unchecked, and many such glasses soften or crystallise below 600 K.", "at_300_k_w_per_m_k": 0.134, "along_x_y_and_z_at_300_k_w_per_m_k": [0.148, 0.129, 0.124], "by_temperature_w_per_m_k": {"100 K": 0.124, "150 K": 0.13, "200 K": 0.132, "250 K": 0.133, "300 K": 0.134, "400 K": 0.135, "500 K": 0.135, "600 K": 0.135}}, "dielectric_response": {"method": "Perturbation theory in r²SCAN+rVV10 by our DFT code, on one shifted k-point, with the ions' part from the harmonic modes at Γ. One soft mode can dominate that part in a cell.", "known_error": "These weren't checked against measurements, and defect levels in a quenched cell's gap can inflate them. In 99 chalcogenide cells the electronic constant was a median 6% above that of a method in VASP, and the static one 9%. In this cell, the program warned that the k-points may be too few for this response.", "electronic_dielectric_constant": 10.6, "static_dielectric_constant": 19.0, "mean_born_charges_e": {"As": 1.69, "Se": -1.35, "Te": 0.4}}, "run_times": ["r²SCAN+rVV10 relaxation, perturbation theory with a field and Allen–Feldman sums in our DFT code (100 atoms): 1,233 s on 16 vCPUs (AMD EPYC)."]}